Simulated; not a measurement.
{"material": "amorphous SiO₂/largely crystalline HfO₂ with an oxide layer of 75% W and 25% Sr", "family": "dipole layers between amorphous silica and largely crystalline hafnia", "design": {"dopant": "W", "codopant": "Sr", "share": 25}, "added_cations_1e14_per_cm2": {"Sr": 1.81, "W": 5.44}, "method": "Learned potentials made this structure. NEP89 quenched the two films, and PET-MAD relaxed them, and then, with every mass set to 25 u, melted the middle of the stack at 5000 K, held it at 3200 K for 4.5 ps, cooled it to 1400 K in 9 ps and then to 100 K, and relaxed it. r²SCAN at 500 eV (PAW, Γ point, dipole correction) then relaxed it for up to 12 steps, towards 0.12 eV/Å. Atoms tagged 0 stayed where the potentials put them, and those tagged 2 moved as one body. The undoped stacks' and crystalline oxides' values were calculated beforehand in the DFT code, with the same PAW files. A threshold shift is the vacuum step of a blank, which is the same stack with a layer of HfO₂, less this stack's.", "check_against_measurements": "This method missed its check: for six elements, differences between mean shifts were 0.32 V off, where 0.25 was allowed and predicting no change gives 0.44. That supports a large change's direction, and not its size. The other quantities are unchecked. Measured with Sr alone, in other stacks: the most negative of five caps of unknown dose (Kirsch et al., Applied Physics Letters, 2008), whose shifts were 0.25 to 0.6 V in size (Sivasubramani et al., VLSI Symposium 2007). No measured shift was compared for W.", "limits": "There is no silicon channel, gate metal or fixed charge, and the layer was put at the interface by hand. The potentials have no explicit long-range electrostatics. PET-MAD's energies favour large dipoles more than r²SCAN's do, so it probably exaggerates differences between layers. The slab's free faces can set its gap. The melt's height is fixed by an assumed volume for each oxide, which the added thickness mostly repeats.", "note": "This is one small glass. Its step scatters from glass to glass by 0.6 to 1.2 V, depending on the layer, so only the mean of many is a prediction. A state's shares are as the DFT code divides it among the atoms, and another division would give other shares.", "zero_of_the_shifts": "The blank only adds HfO₂ to HfO₂, which should shift nothing, yet its vacuum step lies 0.26 ± 0.05 V from that of the stack with no layer, for an unknown cause. So the zero of these shifts is unsure by about that much, and those from the blank were mostly more negative than the measured ones.", "threshold_shift_of_all_cells_V": {"mean": -0.501, "standard_error": 0.077, "cells": 128, "mean_from_the_stack_with_no_layer": -0.236}, "r2SCAN": {"vacuum_step_hafnia_less_silica_eV": 0.178, "slab_gap_eV": 2.934, "highest_filled_state_shares": {"Si": 0.0, "O": 0.95, "Hf": 0.04, "W": 0.0, "Sr": 0.0}, "lowest_empty_state_shares": {"Si": 0.0, "O": 0.42, "Hf": 0.03, "W": 0.55, "Sr": 0.0}, "threshold_shift_V": -1.794, "largest_force_left_eV_per_angstrom": 0.066, "dopants": {"Sr": {"effective_coordination_number": 6.29, "oxygen_bond_angstrom": 2.524, "share_of_its_oxygens_on_Si": 0.07, "share_of_its_oxygens_on_Hf": 0.5}, "W": {"effective_coordination_number": 4.46, "oxygen_bond_angstrom": 1.834, "share_of_its_oxygens_on_Si": 0.0, "share_of_its_oxygens_on_Hf": 0.62}}, "Si_O_Si_bridges": 48, "oxygens_on_one_Si": 0, "O_O_bonds": 0}, "structure_from_the_learned_potentials": {"cell_angstrom": [10.5, 10.5, 30.0], "elements": "Si O Si O O O O O O Si O O O O Si Si O Si O Si O O O O Si O Si Si O O Si O O Si Si Si O O O Si O Si O O O Si Si Si Si O O O O O O O O O O O Si Si O O Si O O Si O O O O Hf O O O O O O O O O O O Hf Hf Hf O Hf O O O O O Hf Hf O O Hf O Hf O O O Hf O O O O Hf Hf O O Hf O O O O Hf Hf O O Hf Hf O O Hf O O Hf O O O Hf Hf O O O Hf O Hf O Hf O O W O W Sr O O W O O O O O W Sr O O O O O O O W O O O W O", "tags": "1110101011001010111000011000011000001001101011011110011011100010000111001111212221121112122211122121222212112221222121112112111221111221122122221111111111111111111111111111", "positions_angstrom": [[5.222, 9.548, 11.311], [10.17, 1.132, 10.102], [2.522, 8.901, 11.326], [9.895, 1.526, 6.034], [6.052, 2.875, 12.159], [2.95, 8.216, 5.312], [3.967, 8.86, 12.095], [3.954, 6.67, 8.737], [8.635, 2.362, 12.033], [9.756, 1.229, 11.692], [7.539, 0.433, 5.266], [5.524, 9.154, 5.237], [1.514, 7.643, 11.584], [8.316, 4.594, 7.678], [8.005, 9.332, 11.367], [4.426, 3.384, 8.56], [3.411, 2.082, 12.404], [7.227, 4.545, 8.838], [1.942, 2.202, 10.347], [0.412, 2.685, 6.577], [1.203, 8.597, 7.223], [1.874, 0.763, 8.202], [1.94, 2.366, 6.161], [7.472, 5.929, 9.687], [8.347, 6.168, 11.041], [10.326, 4.081, 6.012], [7.068, 9.426, 5.707], [8.041, 10.284, 8.307], [0.317, 2.795, 8.206], [5.375, 8.676, 9.932], [2.011, 1.479, 11.809], [9.375, 7.399, 7.258], [2.1, 6.208, 6.806], [9.219, 7.242, 5.64], [4.06, 9.236, 5.967], [2.875, 1.327, 7.012], [0.572, 1.73, 12.534], [3.12, 4.274, 8.232], [8.546, 5.795, 5.315], [7.488, 3.369, 11.541], [6.592, 9.51, 12.151], [1.636, 7.568, 6.034], [8.211, 7.716, 11.486], [5.764, 4.244, 8.207], [7.508, 3.37, 9.933], [4.746, 2.155, 11.445], [8.265, 1.59, 6.143], [4.14, 8.264, 8.962], [0.642, 6.89, 10.417], [4.524, 3.056, 10.133], [7.784, 9.942, 9.86], [0.289, 7.352, 5.107], [3.415, 0.221, 5.968], [9.953, 5.922, 10.97], [2.823, 8.84, 9.723], [9.588, 9.929, 7.971], [10.212, 4.378, 17.195], [4.988, 0.623, 10.975], [9.149, 10.256, 12.05], [7.849, 1.303, 7.721], [10.303, 8.498, 8.021], [2.657, 5.803, 8.281], [1.529, 5.986, 9.426], [7.112, 9.356, 7.339], [8.732, 4.411, 6.134], [4.313, 8.902, 7.518], [8.168, 8.371, 5.106], [0.926, 1.679, 9.197], [1.953, 10.362, 11.664], [10.436, 8.082, 9.569], [4.19, 2.051, 7.657], [7.878, 3.098, 5.641], [9.586, 2.216, 17.385], [5.973, 0.788, 16.778], [8.847, 7.938, 16.71], [2.763, 7.893, 15.728], [0.723, 4.26, 24.893], [9.617, 6.057, 19.232], [4.225, 4.261, 24.893], [0.724, 9.51, 24.894], [9.476, 1.851, 22.884], [7.664, 8.392, 20.986], [2.705, 0.666, 19.159], [7.724, 9.508, 24.893], [7.682, 9.901, 19.613], [4.074, 4.394, 18.671], [5.883, 7.24, 20.787], [4.226, 9.509, 24.893], [2.662, 7.255, 20.73], [5.975, 9.826, 23.074], [5.973, 1.853, 22.884], [9.476, 9.826, 23.073], [0.921, 8.425, 20.911], [7.778, 5.878, 21.173], [0.682, 4.656, 19.646], [2.474, 8.359, 24.464], [4.221, 7.069, 24.831], [9.419, 3.461, 19.227], [9.476, 3.109, 24.466], [5.991, 0.449, 19.453], [4.225, 5.694, 23.363], [7.727, 4.26, 24.894], [7.727, 7.068, 24.834], [4.226, 1.819, 24.841], [9.561, 7.428, 20.767], [2.474, 4.578, 23.075], [4.233, 6.021, 21.343], [4.315, 8.403, 20.456], [9.476, 4.573, 23.071], [5.975, 3.109, 24.467], [9.476, 8.358, 24.465], [7.86, 0.592, 21.278], [0.725, 7.067, 24.838], [4.226, 0.447, 23.368], [2.469, 7.105, 22.88], [5.828, 5.731, 19.363], [0.726, 1.818, 24.839], [0.713, 3.192, 21.011], [7.677, 4.631, 19.606], [0.926, 9.795, 19.352], [2.477, 1.856, 22.886], [4.157, 0.877, 21.344], [9.409, 1.992, 20.742], [2.475, 3.111, 24.468], [2.238, 8.248, 18.726], [0.667, 0.636, 21.058], [2.498, 1.998, 20.745], [5.976, 4.577, 23.076], [5.976, 7.102, 22.882], [5.812, 1.97, 20.694], [4.354, 7.309, 17.683], [0.697, 5.921, 21.237], [10.383, 9.048, 14.531], [7.726, 0.444, 23.366], [0.724, 5.696, 23.364], [4.161, 3.237, 20.42], [2.503, 5.746, 19.327], [7.725, 1.818, 24.836], [0.726, 0.446, 23.367], [8.72, 1.077, 18.956], [7.727, 5.693, 23.364], [9.478, 7.102, 22.882], [5.975, 8.359, 24.464], [2.476, 9.83, 23.076], [8.965, 5.645, 15.151], [2.455, 7.016, 17.157], [0.607, 6.781, 16.893], [5.977, 2.51, 16.821], [6.64, 5.031, 14.562], [6.391, 7.191, 15.764], [4.002, 2.706, 17.415], [2.246, 1.757, 17.453], [5.577, 3.0, 15.179], [9.118, 0.538, 16.208], [2.147, 3.294, 18.876], [0.987, 2.357, 16.32], [0.733, 9.49, 17.189], [9.838, 9.368, 16.117], [4.425, 9.72, 18.173], [6.12, 3.22, 18.775], [0.573, 1.228, 18.401], [7.775, 2.95, 16.714], [2.916, 5.313, 16.885], [7.59, 3.128, 20.946], [9.55, 9.002, 19.34], [7.768, 5.65, 17.635], [9.445, 5.959, 16.792], [5.396, 5.021, 16.996], [7.742, 4.952, 12.06], [6.602, 8.166, 18.599], [6.072, 6.732, 17.418], [2.968, 0.466, 16.551]]}, "structure_after_r2SCAN": {"cell_angstrom": [10.5, 10.5, 30.0], "elements": "Si O Si O O O O O O Si O O O O Si Si O Si O Si O O O O Si O Si Si O O Si O O Si Si Si O O O Si O Si O O O Si Si Si Si O O O O O O O O O O O Si Si O O Si O O Si O O O O Hf O O O O O O O O O O O Hf Hf Hf O Hf O O O O O Hf Hf O O Hf O Hf O O O Hf O O O O Hf Hf O O Hf O O O O Hf Hf O O Hf Hf O O Hf O O Hf O O O Hf Hf O O O Hf O Hf O Hf O O W O W Sr O O W O O O O O W Sr O O O O O O O W O O O W O", "tags": "1110101011001010111000011000011000001001101011011110011011100010000111001111212221121112122211122121222212112221222121112112111221111221122122221111111111111111111111111111", "positions_angstrom": [[5.212, 9.522, 11.309], [10.17, 1.103, 10.094], [2.512, 8.878, 11.323], [9.895, 1.526, 6.034], [6.06, 2.812, 12.115], [2.95, 8.216, 5.312], [3.958, 8.826, 12.082], [3.954, 6.67, 8.737], [8.634, 2.315, 12.005], [9.758, 1.184, 11.688], [7.539, 0.433, 5.266], [5.524, 9.154, 5.237], [1.514, 7.613, 11.573], [8.316, 4.594, 7.678], [7.993, 9.305, 11.358], [4.426, 3.384, 8.56], [3.409, 2.049, 12.392], [7.228, 4.53, 8.839], [1.923, 2.196, 10.355], [0.412, 2.685, 6.577], [1.203, 8.597, 7.223], [1.874, 0.763, 8.202], [1.94, 2.366, 6.161], [7.452, 5.91, 9.69], [8.341, 6.136, 11.038], [10.326, 4.081, 6.012], [7.068, 9.426, 5.707], [8.041, 10.284, 8.307], [0.317, 2.795, 8.206], [5.374, 8.649, 9.93], [2.004, 1.454, 11.811], [9.375, 7.399, 7.258], [2.1, 6.208, 6.806], [9.219, 7.242, 5.64], [4.06, 9.236, 5.967], [2.875, 1.327, 7.012], [0.564, 1.689, 12.534], [3.12, 4.274, 8.232], [8.546, 5.795, 5.315], [7.49, 3.323, 11.519], [6.584, 9.483, 12.143], [1.636, 7.568, 6.034], [8.2, 7.688, 11.464], [5.764, 4.244, 8.207], [7.518, 3.343, 9.911], [4.737, 2.117, 11.429], [8.265, 1.59, 6.143], [4.136, 8.261, 8.962], [0.634, 6.874, 10.41], [4.511, 3.032, 10.124], [7.772, 9.935, 9.856], [0.289, 7.352, 5.107], [3.415, 0.221, 5.968], [9.945, 5.899, 10.944], [2.818, 8.827, 9.717], [9.588, 9.929, 7.971], [10.434, 4.402, 17.096], [4.968, 0.588, 10.945], [9.148, 10.214, 12.037], [7.849, 1.303, 7.721], [10.303, 8.498, 8.021], [2.657, 5.803, 8.281], [1.519, 5.975, 9.412], [7.112, 9.356, 7.339], [8.732, 4.411, 6.134], [4.313, 8.902, 7.518], [8.168, 8.371, 5.106], [0.92, 1.673, 9.2], [1.945, 10.342, 11.636], [10.436, 8.074, 9.564], [4.19, 2.051, 7.657], [7.878, 3.098, 5.641], [9.801, 2.254, 17.284], [6.234, 0.782, 16.658], [9.115, 8.003, 16.547], [3.02, 7.83, 15.616], [0.953, 4.262, 24.791], [9.857, 6.097, 19.102], [4.455, 4.262, 24.791], [0.954, 9.511, 24.792], [9.706, 1.853, 22.782], [7.895, 8.409, 20.88], [2.928, 0.697, 19.047], [7.955, 9.51, 24.791], [7.921, 9.922, 19.507], [4.32, 4.415, 18.599], [6.123, 7.252, 20.714], [4.456, 9.51, 24.792], [2.907, 7.285, 20.638], [6.206, 9.828, 22.972], [6.203, 1.855, 22.782], [9.706, 9.827, 22.971], [1.152, 8.444, 20.812], [8.018, 5.888, 21.061], [0.918, 4.68, 19.545], [2.704, 8.36, 24.362], [4.452, 7.07, 24.729], [9.652, 3.49, 19.135], [9.706, 3.111, 24.364], [6.228, 0.47, 19.343], [4.455, 5.695, 23.261], [7.957, 4.261, 24.792], [7.957, 7.069, 24.732], [4.456, 1.821, 24.739], [9.792, 7.444, 20.666], [2.705, 4.58, 22.973], [4.467, 6.028, 21.229], [4.571, 8.427, 20.383], [9.706, 4.575, 22.969], [6.205, 3.11, 24.365], [9.706, 8.36, 24.363], [8.092, 0.604, 21.169], [0.955, 7.069, 24.736], [4.456, 0.448, 23.266], [2.699, 7.106, 22.778], [6.079, 5.762, 19.26], [0.956, 1.82, 24.738], [0.949, 3.211, 20.905], [7.896, 4.625, 19.506], [1.154, 9.804, 19.252], [2.707, 1.858, 22.784], [4.387, 0.888, 21.233], [9.642, 2.011, 20.645], [2.705, 3.112, 24.366], [2.501, 8.288, 18.65], [0.902, 0.652, 20.941], [2.734, 2.012, 20.657], [6.206, 4.578, 22.974], [6.206, 7.104, 22.78], [6.048, 1.968, 20.605], [4.593, 7.319, 17.652], [0.915, 5.934, 21.128], [10.693, 9.152, 14.391], [7.956, 0.445, 23.264], [0.955, 5.697, 23.262], [4.403, 3.252, 20.324], [2.734, 5.783, 19.224], [7.955, 1.819, 24.734], [0.957, 0.448, 23.265], [8.944, 1.111, 18.852], [7.957, 5.695, 23.262], [9.708, 7.103, 22.78], [6.205, 8.36, 24.362], [2.706, 9.832, 22.975], [9.275, 5.721, 15.073], [2.735, 7.018, 17.089], [0.87, 6.813, 16.899], [6.192, 2.503, 16.732], [6.952, 5.016, 14.629], [6.587, 7.23, 15.671], [4.268, 2.718, 17.358], [2.465, 1.792, 17.362], [5.789, 2.987, 15.09], [9.366, 0.582, 16.105], [2.39, 3.322, 18.778], [1.226, 2.405, 16.216], [0.996, 9.516, 17.077], [10.117, 9.428, 15.982], [4.654, 9.75, 18.09], [6.368, 3.238, 18.683], [0.796, 1.254, 18.276], [7.99, 3.003, 16.605], [3.161, 5.305, 16.812], [7.824, 3.148, 20.854], [9.786, 9.024, 19.237], [8.008, 5.708, 17.515], [9.72, 6.014, 16.734], [5.646, 5.041, 16.909], [7.759, 4.903, 12.041], [6.863, 8.213, 18.462], [6.316, 6.764, 17.332], [3.208, 0.529, 16.436]]}, "run_times": ["melt and quench of 2 cells with the learned potential PET-MAD, 64 runs (172 atoms): 2,326 to 5,954 s each on 4 vCPUs (AMD EPYC, Intel Xeon).", "r²SCAN relaxation, 128 runs (172 atoms): 147 to 1,812 s each on 16 vCPUs (AMD EPYC, Intel Xeon).", "HSE06 single point, 4 runs (172 atoms): 486 to 867 s each on 16 vCPUs (AMD EPYC, Intel Xeon)."]}